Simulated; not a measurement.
{"formula": "Sr2NiRuIn4", "space_group": "Amm2", "property": "Bader charges", "method": {"name": "r²SCAN, with Bader's analysis of the density", "program": "our DFT code", "known_error": "In our tests on over 100 crystals, our DFT code's and VASP's mean charges of an element differed by 0.01 e in the median, and by about 0.3 e at most, in perchlorates, where our DFT code's match a calculation with all the electrons."}, "notes": ["Sites are numbered by element in the order of the structure's list, and are given only where an element's atoms differ by 0.05 e or more.", "A Bader charge is not an oxidation state: in a salt it's usually smaller, and in an alloy it also counts how the atoms share the space.", "Our own script averages the atoms' charges, and gives any maximum of the density on a bond between two like atoms of a non-metal or metalloid to those atoms.", "Electrons between the atoms, as in an electride, count as an atom's unless the density has a maximum there."], "structure": {"cell": {"a": 7.832, "b": 4.376, "c": 11.196}, "sites": [["Sr", "2a", 0, 0, 0], ["Sr", "2b", 0.5, 0, 0.1091], ["Ni", "2a", 0, 0, 0.2732], ["Ru", "2b", 0.5, 0, 0.834], ["In", "4c", 0.1904, 0, 0.7152], ["In", "4c", 0.301, 0, 0.3929]], "relaxed_in": "r²SCAN", "starting_structure": "a calculated one from the Open Quantum Materials Database"}, "values": {"mean_charges_e": {"Sr": 1.33, "Ni": -0.76, "Ru": -1.07, "In": -0.21}, "charges_of_unlike_sites_e": {"In1": -0.24, "In2": -0.18}, "mean_basin_volumes_Å3": {"Sr": 19.9, "Ni": 19.4, "Ru": 24.8, "In": 26.9}}, "ground_state": {"method": "r²SCAN", "program": "our DFT code", "energy_above_hull_meV_per_atom": 129, "magnetic_order": "none"}, "run_times": {"this_property": ["Our DFT code, r²SCAN single point with Bader charges (8 atoms, 540 k-points): 56 s on 4 vCPUs (AMD EPYC)."]}}